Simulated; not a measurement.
{"formula": "Ba3BiPu2O9", "space_group": "Cm", "property": "relaxed structure and formation energy", "method": {"name": "r²SCAN+U (U = 1 eV on Pu)", "program": "dft", "known_error": "On 18 oxides and halides of Np and Pu in our tests, each left out of the fit of its elements' energies, it missed measured formation enthalpies by 0.04 eV per atom on average, but, partly against estimated enthalpies, it put some halides 0.05 to 0.27 too low."}, "notes": ["A learned potential took the relaxation's first steps, and DFT finished it. No distortion of lower symmetry was looked for, except any that an order of spins or orbitals brings, so the crystal may be unstable against one.", "The values with spin–orbit coupling rest on a further run, with no atom moved and the spins started along c. All the others leave it out. Without spin–orbit coupling, the formation energy of a compound of Pb or Bi is probably too low.", "The hull is built from a list of measured and predicted phases of these elements, in the same method. Most of those were relaxed by a learned potential and then loosely by DFT, which in a few left the potential's cell as it was.", "The energies of the metals with a U, and of O₂, F₂ and Cl₂, each have a shift that is fitted to measured formation enthalpies.", "The density takes Pu's mass number as 244.", "A label such as Ba1 counts that element's sites, in the structure's order.", "The formation energy is relative to bcc Ba, rhombohedral Bi, Pu's fitted energy and O₂'s fitted energy.", "Our list of phases has no other structure of this formula, so none was compared.", "The moments on plutonium are the spins alone, without the orbital moment, which opposes the spin and is usually as large or larger. The real moments on plutonium, and their order, may be quite different, or they may vanish.", "Plutonium has no stable isotope, so this crystal is radioactive.", "Its gap is called direct or indirect in the zone of the magnetic cell, which is twice as large as the crystal's primitive cell and folds its bands.", "The formation energy isn't corrected for spin–orbit coupling.", "In our tests on NpO₂ and PuO₂, the gap in r²SCAN+U was 0.9 to 1.4 eV too narrow (against the measured gaps in McCleskey et al., J. Appl. Phys. 113, 013515, 2013).", "With spin–orbit coupling a gap in r²SCAN+U is usually too narrow, so it needn't be nearer the real one than the gap without.", "r²SCAN+U can choose the wrong magnetic order, or give one to a crystal that really has none.", "With a U, an order of the f orbitals can distort a crystal far more than it really does."], "caution": "Some of these results are doubtful; see the notes after them.", "structure": {"cell": {"a": 10.721, "b": 6.187, "c": 7.734, "beta": 90.02}, "sites": [["Ba", "2a", 0, 0, 0], ["Ba", "2a", 0.3273, 0, 0.6518], ["Ba", "2a", 0.6579, 0, 0.3327], ["Bi", "2a", 0.0082, 0, 0.4888], ["Pu", "2a", 0.3313, 0, 0.1545], ["Pu", "2a", 0.6619, 0, 0.8347], ["O", "2a", 0.1869, 0, 0.3565], ["O", "2a", 0.4737, 0, 0.9384], ["O", "2a", 0.84, 0, 0.7299], ["O", "4b", 0.1096, 0.2579, 0.6525], ["O", "4b", 0.2159, 0.2545, 0.0221], ["O", "4b", 0.4431, 0.2402, 0.2932]], "relaxed_in": "r²SCAN+U (U = 1 eV on Pu)", "before_relaxation": {"source": "a calculated one from the Alexandria database", "space_group": "P-3m1", "cell": {"a": 6.27, "c": 7.686}, "sites": [["Ba", "1a", 0, 0, 0], ["Ba", "2d", "1/3", "2/3", 0.3434], ["Bi", "1b", 0, 0, 0.5], ["Pu", "2d", "1/3", "2/3", 0.8389], ["O", "3e", 0.5, 0, 0], ["O", "6i", 0.1734, 0.8266, 0.6753]]}}, "values": {"formation_energy_eV_per_atom": -2.934, "energy_above_hull_meV_per_atom": 19, "band_gap_eV": 1.48, "gap_is_direct": true, "least_direct_gap_eV": 1.48, "density_g_per_cm3": 8.11, "volume_Å3_per_atom": 17.1, "magnetic_order": "antiferromagnetic", "kind_of_order_is_decided_in_this_method": true, "net_moment_μB_per_formula_unit": 0.0, "band_gap_with_spin_orbit_eV": 1.35, "dimensions_of_bonding": 3, "is_polar": true, "nearest_neighbours_Å": {"Pu–O": 2.07, "Bi–O": 2.17, "Ba–O": 2.7}, "neighbours": {"Ba1": "12 O at 2.70 to 3.41 Å [distorted BaO₁₂ cuboctahedron]", "Ba2 and Ba3": "12 O at 2.72 to 3.64 Å [distorted BaO₁₂ cuboctahedron]", "Bi": "6 O (1 at 2.17, 4 at 2.31 and 1 at 2.59 Å)", "Pu1": "6 O at 2.19 to 2.26 Å [PuO₆ octahedron, angles 85 to 93°]", "Pu2": "6 O at 2.07 to 2.18 Å [PuO₆ octahedron]", "O1": "1 Bi at 2.17 Å, 1 Pu at 2.20 Å and 3 Ba (1 at 2.73 and 2 at 3.11 Å)", "O2": "2 Pu at 2.17 and 2.26 Å (154° apart) and 3 Ba (1 at 2.72 and 2 at 3.14 Å)", "O3": "1 Pu at 2.07 Å, 1 Bi at 2.59 Å and 4 Ba (1 at 2.70, 2 at 3.15 and 1 at 3.64 Å)", "O4 and O6": "1 Pu at 2.13 to 2.19 Å, 1 Bi at 2.31 Å and 4 Ba (2 at 2.76 to 2.94 and 2 at 3.34 to 3.47 Å)", "O5": "2 Pu at 2.18 and 2.25 Å (160° apart) and 4 Ba (2 at 2.80 to 2.91 and 2 at 3.41 to 3.48 Å)"}, "shortest_distances_of_other_pairs_Å": {"Ba–Bi": 3.65, "Ba–Pu": 3.75}, "lowest_mixture_of_other_formulas": [{"formula": "Ba2BiPuO6", "space_group": "I4/m", "share_of_atoms": 0.667, "formation_energy_eV_per_atom": -2.739, "structure_is_from": "OQMD"}, {"formula": "BaPuO3", "space_group": "Pnma", "share_of_atoms": 0.333, "formation_energy_eV_per_atom": -3.381, "structure_is_from": "the Materials Project"}], "energy_above_that_mixture_meV_per_atom": 19}, "notes_on_the_results": {"notes": ["The crystal's relaxation began in space group P-3m1 with 15 atoms in the primitive cell, and didn't keep that symmetry.", "Through its 12 O, Ba1 shares faces with 6 Ba, 2 Bi and 6 Pu, and corners with 12 Ba. Through their 12 O, Ba2 and Ba3 each share faces with 6 Ba, 3 Bi and 5 Pu, and corners with 12 Ba. Through its 6 O, Bi shares faces with 8 Ba, and corners with 6 Pu. Through its 6 O, each Pu shares faces with 8 Ba, and corners with 3 Bi and 3 Pu (Pu–O–Pu 154 to 160°).", "Occupations of the f shells' natural orbitals, out of 1 for each spin, with U = 1 eV on Pu: Pu1, majority 0.99 × 3, 0.98, 0.18, 0.17, 0.11 and minority 0.13, 0.12, 0.11, 0.05 × 2, 0.04, 0.00; Pu2, majority 0.99 × 3, 0.37, 0.30 × 2, 0.01 and minority 0.22, 0.19 × 2, 0.08, 0.07 × 2, 0.00. These 5f orbitals are found without spin–orbit coupling, which would mix them, so the real states are combinations of them.", "The electrons with a U may settle in several states, and this is the lowest that a search found in this cell. The orbitals with a U have less symmetry than the starting structure, and the atoms were free to follow.", "Its band edges weren't searched for again with spin–orbit coupling, so its gap with that may be too wide."]}, "run_times": {"relaxation_and_ground_state": ["The learned potential PET-OMat, first guess at the structure, which DFT may not use (15 atoms): 9 s on 4 vCPUs (Intel Xeon).", "r²SCAN+U single point, 24 runs (spin-polarised): from 52 s (15 atoms, 36 k-points, light settings) to 9.3 min (15 atoms, 36 k-points) on 4 vCPUs (Intel Xeon), summing to 73 min.", "r²SCAN+U single point, 23 runs (spin-polarised): from 25 s (30 atoms, 25 k-points, light settings) to 9.2 min (30 atoms, 72 k-points) on 16 vCPUs (Intel Xeon), summing to 30 min.", "r²SCAN+U search for the lowest filling of the orbitals, 4 runs (spin-polarised, light settings): from 1.9 min (30 atoms, 9 k-points) to 12 min (15 atoms, 18 k-points) on 4 vCPUs (Intel Xeon), summing to 32 min.", "r²SCAN+U relaxation, 8 runs (spin-polarised): from 41 s (15 atoms, 144 k-points, 2 steps) to 16 min (30 atoms, 18 k-points, 29 steps) on 16 vCPUs, summing to 38 min.", "r²SCAN+U relaxation, with its SCF unconverged (15 atoms, 36 k-points, spin-polarised, 1 step): 2.1 min on 16 vCPUs (Intel Xeon).", "r²SCAN+U single point with band energies, 3 runs (30 atoms, spin-polarised): from 73 s (16 k-points, bands at 12 k-points) to 7.5 min (72 k-points, bands at 64 k-points) on 16 vCPUs (Intel Xeon), summing to 13 min.", "r²SCAN+U+SOC single point with band energies (30 atoms, 16 k-points, bands at 12 k-points): 9.4 min on 16 vCPUs (Intel Xeon).", "Together these used 32 vCPU-hours."]}}